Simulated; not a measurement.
{"formula": "Li4B9S9", "space_group": "P-1", "property": "relaxed structure and formation energy", "method": {"name": "r²SCAN", "program": "dft", "known_error": "On compounds other than oxides and halides in our tests, it missed measured formation enthalpies by 0.06 eV per atom and volumes by 1.6% on average. Its competing phases and elements may have used any of our builds. Put on one zero, their energies agreed within 0.13 meV per atom in nine of ten, but about one magnetic run in fifty ended in another state."}, "notes": ["The hull is built from a list of measured and predicted phases of these elements, in the same method. Most of those were relaxed by a learned potential and then loosely by DFT, which in a few left the potential's cell as it was.", "A label such as Li1 counts that element's sites, in the structure's order.", "The formation energy is relative to bcc Li, α-rhombohedral B and orthorhombic S₈.", "The gap in r²SCAN is typically 20 to 30% too narrow, by our tests."], "caution": "Some of these results are doubtful; see the notes after them.", "structure": {"cell": {"a": 9.434, "b": 8.824, "c": 9.366, "alpha": 89.88, "beta": 96.38, "gamma": 93.77}, "sites": [["Li", "2i", 0.2154, 0.3455, 0.3638], ["Li", "2i", 0.1145, 0.7041, 0.3925], ["Li", "2i", 0.1453, 0.4581, 0.9234], ["Li", "2i", 0.4901, 0.3852, 0.6358], ["B", "2i", 0.2341, 0.6658, 0.1448], ["B", "2i", 0.2274, 0.1715, 0.674], ["B", "2i", 0.3528, 0.949, 0.0829], ["B", "2i", 0.3518, 0.0973, 0.9508], ["B", "2i", 0.3665, 0.903, 0.8996], ["B", "2i", 0.3708, 0.6991, 0.6738], ["B", "2i", 0.4531, 0.1245, 0.1218], ["B", "2i", 0.472, 0.8148, 0.038], ["B", "2i", 0.4705, 0.0512, 0.8262], ["S", "2i", 0.1057, 0.5131, 0.1815], ["S", "2i", 0.0956, 0.2057, 0.5311], ["S", "2i", 0.1923, 0.8621, 0.1592], ["S", "2i", 0.194, 0.1913, 0.8644], ["S", "2i", 0.2391, 0.7802, 0.7748], ["S", "2i", 0.3179, 0.5772, 0.5212], ["S", "2i", 0.4084, 0.6193, 0.0914], ["S", "2i", 0.4061, 0.1115, 0.6403], ["S", "2i", 0.439, 0.2597, 0.27]], "relaxed_in": "r²SCAN", "before_relaxation": {"source": "a guess, made by putting other elements into another crystal's structure, and relaxing or resizing it with learned potentials", "space_group": "P-1", "cell": {"a": 8.893, "b": 9.581, "c": 10.261, "alpha": 103.7, "beta": 94.93, "gamma": 101.96}, "sites": [["Li", "2i", 0.0948, 0.3793, 0.3159], ["Li", "2i", 0.1181, 0.7303, 0.3584], ["Li", "2i", 0.1622, 0.4169, 0.882], ["Li", "2i", 0.404, 0.3599, 0.5522], ["B", "2i", 0.2239, 0.6655, 0.1135], ["B", "2i", 0.2526, 0.1593, 0.7381], ["B", "2i", 0.3388, 0.9411, 0.0688], ["B", "2i", 0.345, 0.0725, 0.9687], ["B", "2i", 0.3472, 0.8854, 0.8912], ["B", "2i", 0.3487, 0.6798, 0.6443], ["B", "2i", 0.4576, 0.1224, 0.1313], ["B", "2i", 0.4585, 0.8221, 0.0043], ["B", "2i", 0.4699, 0.0319, 0.8475], ["S", "2i", 0.094, 0.5185, 0.156], ["S", "2i", 0.1653, 0.2589, 0.6363], ["S", "2i", 0.1805, 0.8476, 0.1469], ["S", "2i", 0.1909, 0.1522, 0.9036], ["S", "2i", 0.2082, 0.748, 0.7481], ["S", "2i", 0.3014, 0.5703, 0.4723], ["S", "2i", 0.3883, 0.6328, 0.0254], ["S", "2i", 0.4138, 0.0776, 0.6866], ["S", "2i", 0.4451, 0.2648, 0.2846]]}}, "values": {"formation_energy_eV_per_atom": -0.775, "energy_above_hull_meV_per_atom": 0, "cohesive_energy_eV_per_atom": 4.8, "band_gap_eV": 3.01, "gap_is_direct": false, "least_direct_gap_eV": 3.03, "density_g_per_cm3": 1.78, "volume_Å3_per_atom": 17.57, "magnetic_order": "none", "dimensions_of_bonding": 3, "is_polar": false, "nearest_neighbours_Å": {"B–B": 1.75, "B–S": 1.76, "Li–S": 2.34}, "neighbours": {"Li1": "4 S at 2.34 to 2.59 Å [LiS₄, with angles of 91 to 126°]", "Li2": "4 S at 2.37 to 2.73 Å and 1 B at 2.72 Å", "Li3": "4 S (3 at 2.49 to 2.54 and 1 at 3.06 Å) and 1 B at 2.79 Å [1 more S at 3.28 Å]", "Li4": "4 S at 2.46 to 2.63 Å [LiS₄, with angles of 92 to 125°]", "B1, B2 and B6": "3 S at 1.76 to 1.86 Å", "B3, B4, B5, B7, B8 and B9": "5 B at 1.75 to 1.80 Å and 1 S at 1.85 to 1.87 Å", "S1 and S6": "1 B at 1.80 to 1.81 Å and 4 Li at 2.44 to 2.59 Å", "S2": "1 B at 1.76 Å and 2 Li at 2.34 and 2.37 Å", "S3, S4, S8 and S9": "2 B at 1.81 to 1.87 Å (97 to 99° apart) and 1 Li at 2.49 to 2.73 Å", "S5": "2 B at 1.82 and 1.87 Å (98° apart)", "S7": "2 B at 1.84 and 1.87 Å (98° apart) and 2 Li at 2.63 and 3.06 Å"}, "shortest_distances_of_other_pairs_Å": {"Li–Li": 3.26}, "lowest_mixture_of_other_formulas": [{"formula": "Li5B7S13", "space_group": "Cc", "share_of_atoms": 0.595, "formation_energy_eV_per_atom": -0.849, "structure_is_from": "the Materials Project"}, {"formula": "B6S", "space_group": "Pmna", "share_of_atoms": 0.259, "formation_energy_eV_per_atom": -0.312, "structure_is_from": "our own calculations"}, {"formula": "Li3BS3", "space_group": "Pnma", "share_of_atoms": 0.147, "formation_energy_eV_per_atom": -1.179, "structure_is_from": "the Materials Project"}], "energy_above_that_mixture_meV_per_atom": -17}, "notes_on_the_results": {"notes": ["DFT reaches this structure both by itself and after a learned potential has taken the relaxation's first steps. No distortion of lower symmetry was looked for, except any that an order of spins or orbitals brings, so the crystal may be unstable against one.", "Its formula gives only the ratio of its atoms. Judged by their distances, some form B18S18 groups.", "The crystal's relaxation moved far from the starting structure.", "Through its 4 S, each Li shares edges with 1 Li and 0 to 1 B, and corners with 5 Li (Li–S–Li 83 to 166°) and 3 to 6 B. Through its 1 to 3 S, each B shares edges with 0 to 2 Li, and corners with 0 to 5 Li and 1 to 2 B (B–S–B 97 to 99°).", "No moments survive from a start with parallel spins.", "The band gap is indirect, from the zone-boundary point k = (0, 0.5, 0) to a point near k = (0, 0.32, −0.12). At their nearest, the two edges' k-points lie 0.15 Å⁻¹ apart. The least direct gap lies at the zone-boundary point k = (0, 0.5, 0). Here k is in the reciprocal axes of the conventional cell."]}, "run_times": {"relaxation_and_ground_state": ["The learned potential PET-MAD, first guess at the structure, which DFT may not use (44 atoms): 36 s on 4 vCPUs (AMD EPYC).", "r²SCAN single point, 3 runs (44 atoms): from 11 s (54 k-points) to 14 s (18 k-points, spin-polarised) on 16 vCPUs (AMD EPYC), summing to 37 s.", "r²SCAN relaxation, 3 runs (44 atoms): from 10 s (16 k-points, 6 steps) to 14 s (8 k-points, 11 steps) on 16 vCPUs (AMD EPYC), summing to 34 s.", "r²SCAN single point with band energies, 3 runs (44 atoms, 16 k-points): from 8 s (bands at 15 k-points) to 98 s (bands at 96 k-points) on 16 vCPUs, summing to 2.0 min.", "Together these used 54 vCPU-minutes."]}}